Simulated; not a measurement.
{"formula": "C9H4FeN2O4", "space_group": "P2_1/c", "property": "altermagnetism and spin splitting", "method": {"name": "r²SCAN+rVV10", "program": "dft", "known_error": "Its classing of a given order agreed with a second analysis for all 137 antiferromagnets in our tests, so it is as sure as the calculated order and structure."}, "notes": ["The remaining notes are on the crystal's structure and ground state.", "Without a U, the gap in r²SCAN+rVV10 of a compound with moments on an open d shell can be several times too narrow.", "r²SCAN+rVV10 can choose the wrong magnetic order, or give one to a crystal that really has none."], "caution": "Some of these results are doubtful; see the notes after them.", "values": {"is_altermagnet": false, "largest_spin_moment_within_a_sphere_μB": 3.32, "best_other_order_less_best_altermagnet_meV_per_magnetic_atom": -0.1}, "structure": {"cell": {"a": 9.969, "b": 5.958, "c": 15.382, "beta": 121.98}, "sites": [["Fe", "4e", 0.0743, 0.2196, 0.3287], ["C", "4e", 0.1359, 0.5979, 0.4716], ["C", "4e", 0.1861, 0.0605, 0.7029], ["C", "4e", 0.2514, 0.6292, 0.8068], ["C", "4e", 0.3486, 0.0054, 0.79], ["C", "4e", 0.354, 0.0898, 0.0413], ["C", "4e", 0.378, 0.6984, 0.3444], ["C", "4e", 0.3839, 0.61, 0.5979], ["C", "4e", 0.4684, 0.1605, 0.8169], ["C", "4e", 0.4732, 0.2472, 0.0711], ["O", "4e", 0.0729, 0.0651, 0.7228], ["O", "4e", 0.1414, 0.6308, 0.713], ["O", "4e", 0.1618, 0.1034, 0.6175], ["O", "4e", 0.261, 0.0138, 0.3706], ["N", "4e", 0.1965, 0.0915, 0.9618], ["N", "4e", 0.2429, 0.7237, 0.5507], ["H", "4e", 0.0145, 0.6501, 0.4228], ["H", "4e", 0.2194, 0.6257, 0.0726], ["H", "4e", 0.4458, 0.1848, 0.2741], ["H", "4e", 0.45, 0.0951, 0.5309]], "relaxed_in": "r²SCAN+rVV10", "starting_structure": "a measured one from the Crystallography Open Database"}, "ground_state": {"method": "r²SCAN+rVV10", "program": "dft", "energy_above_hull_meV_per_atom": 190, "magnetic_order": "antiferromagnetic"}, "notes_on_the_results": {"notes": ["In the calculated order, spins are opposed in all of the Fe–Fe pairs at 3.62 Å. The real crystal's pattern can be another.", "It isn't an altermagnet, since an inversion takes one spin's atoms to the other's, which makes the two spins' bands the same at every k-point. Of the orders that were searched, the best altermagnet lies within 0.5 meV per Fe of it, which is too close to rank. That compares the best order of each sort on the structure and k-points of the search's rougher runs, and so leaves out what each gains by relaxing. The two oppose about the same shares of the near pairs of spins, so a list of orders by those shares may show them as one."]}}